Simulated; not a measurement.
{"formula": "Sr2P6O17", "space_group": "P2_1", "property": "refractive index and optical absorption", "method": {"name": "r²SCAN by independent particles, moved to HSE06's gap, without excitons, local fields, phonons or spin–orbit coupling", "program": "dft", "known_error": "In our tests on 54 crystals with direct gaps over 1.2 eV, it missed the refractive index measured below the gap by 3% on average, while Abbe numbers were about a quarter too high, and absorption near the edge was often only half the measured."}, "notes": ["The onsets share the error of HSE06's gap. In our tests on 19 crystals other than halides to which it gave over 6 eV, HSE06 missed the measured gap, mostly an edge of absorption, by 0.65 eV on average, and was usually too narrow.", "The remaining notes are on the crystal's structure and ground state.", "The gap in r²SCAN is typically 20 to 30% too narrow, by our tests."], "structure": {"cell": {"a": 7.189, "b": 13.318, "c": 7.204, "beta": 105.33}, "sites": [["Sr", "2a", 0.19, 0, 0.3784], ["Sr", "2a", 0.2155, 0.7143, 0.6716], ["P", "2a", 0.0134, 0.7799, 0.1016], ["P", "2a", 0.2425, 0.4595, 0.0228], ["P", "2a", 0.2592, 0.4911, 0.4466], ["P", "2a", 0.318, 0.2695, 0.4985], ["P", "2a", 0.3243, 0.9666, 0.8817], ["P", "2a", 0.34, 0.1811, 0.8839], ["O", "2a", 0.079, 0.8212, 0.3], ["O", "2a", 0.0946, 0.552, 0.4727], ["O", "2a", 0.1238, 0.1846, 0.8908], ["O", "2a", 0.1443, 0.5239, 0.8617], ["O", "2a", 0.1464, 0.7505, 0.9882], ["O", "2a", 0.1521, 0.3537, 0.031], ["O", "2a", 0.1693, 0.1924, 0.4134], ["O", "2a", 0.2064, 0.3754, 0.4618], ["O", "2a", 0.2269, 0.979, 0.0359], ["O", "2a", 0.2553, 0.5065, 0.2223], ["O", "2a", 0.2469, 0.9033, 0.7091], ["O", "2a", 0.3517, 0.076, 0.7856], ["O", "2a", 0.3634, 0.2614, 0.7338], ["O", "2a", 0.4564, 0.5155, 0.5623], ["O", "2a", 0.455, 0.435, 0.0198], ["O", "2a", 0.479, 0.1921, 0.0709], ["O", "2a", 0.4942, 0.7748, 0.5459]], "relaxed_in": "r²SCAN", "starting_structure": "a measured one from the Crystallography Open Database"}, "values": {"refractive_index_at_long_wavelengths": 1.59, "electronic_permittivity": 2.52, "refractive_index_at_589_nm": 1.6, "refractive_index_at_589_nm_by_polarisation": {"along b": 1.59, "at 31° from c": 1.6, "at 47° from a": 1.6}, "birefringence_at_long_wavelengths": 0.014, "birefringence_at_589_nm": 0.014, "abbe_number": 83, "onset_of_direct_absorption_at_1_per_μm_eV": 8.17, "onset_above_band_gap_eV": 0.68, "onset_of_direct_absorption_at_10_per_μm_eV": 9.23, "direct_absorption_at_589_nm_per_μm": 0, "efficiency_of_an_ideal_solar_cell_0.5_μm_thick_by_direct_absorption_percent": 0.0}, "ground_state": {"method": "r²SCAN", "program": "dft", "energy_above_hull_meV_per_atom": 0, "magnetic_order": "none"}, "notes_on_the_results": {"notes": ["Every transition is moved up by 1.19 eV, which makes the least direct gap 7.49 eV, as in HSE06. That is also its band gap.", "The transition across r²SCAN's least direct gap, at Γ, is weak: its Kane energy 2|p|²/m is 0.04 eV, as a mean over polarisations. That is summed over the 2 transitions within about 0.03 eV of the lowest. The first transition at that point whose mean Kane energy is 1 eV or more lies 1.36 eV higher.", "Direct absorption that is under 1 per μm, but can still matter in a thick piece, begins at the least direct gap of 7.49 eV.", "Some polarisation reaches 1 per μm at 8.11 eV, and at 8.33 eV all of them do, a spread of 0.22 eV. The first polarisation lies along b and the last at 32° from a, 90° apart.", "Up to 14 eV, the mean ε₂, smoothed, has a peak of 3.4 at 11.1 eV."]}, "run_times": {"this_property": ["HSE06 single point with band energies (50 atoms, 12 k-points, bands at 7 k-points): 82 s on 32 vCPUs (AMD EPYC).", "r²SCAN single point with independent-particle optics, 2 runs (50 atoms, 32 k-points): 49 s (1 k-point for the optics, 120 empty bands) and 24 min (174 empty bands) on 16 vCPUs (AMD EPYC).", "Together these used 7.4 vCPU-hours."]}}